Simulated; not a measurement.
{"formula": "KSnVTe4", "space_group": "Pm", "property": "electric field gradients and quadrupole couplings", "method": {"name": "r²SCAN+rVV10", "program": "dft", "known_error": "In our tests on 74 crystals, none a known magnet or with a U, 83 quadrupole couplings lay typically 10% from the measured ones, but small ones can be far off, and in four salts with nearly degenerate d orbitals Fe's Mössbauer splittings were mostly 1.6 to 3 times too large."}, "notes": ["The gradients are for atoms at rest. Vzz is the tensor's principal value of largest size. A coupling is the size of eQVzz/h, for the isotope's tabulated quadrupole moment Q (Stone, IAEA, INDC(NDS)-0833, 2021). A site's number counts its element's sites in the structure's order.", "Spin–orbit coupling is left out, which can move the gradients at and beside Sn and Te. In our tests it moved some heavy elements' by next to nothing, and Bi's in Bi₂Se₃ by over half.", "The gradients are those of the magnetic state, whose order, uneven filling of the orbitals or slight distortion can give a site a gradient or an asymmetry that the structure's symmetry forbids. Where it makes a site's atoms differ, the largest is given. An NQR line leaves out the hyperfine field of that order, which would split it.", "The remaining notes are on the crystal's structure and ground state.", "A non-collinear magnetic order, of which none was calculated, may be lower.", "r²SCAN+rVV10 can choose the wrong magnetic order, or give one to a crystal that really has none."], "caution": "Some of these results are doubtful; see the notes after them.", "values": {"sites": {"K": {"Vzz_1e21_V_per_m2": -1.53, "asymmetry": 0.7, "isotope": "39K", "quadrupole_coupling_size_MHz": 2.23, "highest_NQR_line_MHz": 1.2}, "Sn": {"Vzz_1e21_V_per_m2": -0.74, "asymmetry": 0.29}, "V": {"Vzz_1e21_V_per_m2": -6.45, "asymmetry": 0.8, "Vzz_axis": "towards a neighbouring Te", "isotope": "51V", "quadrupole_coupling_size_MHz": 8.11, "highest_NQR_line_MHz": 1.62}, "Te1": {"Vzz_1e21_V_per_m2": -29.0, "asymmetry": 0.35}, "Te2": {"Vzz_1e21_V_per_m2": -29.5, "asymmetry": 0.14}, "Te3": {"Vzz_1e21_V_per_m2": -17.0, "asymmetry": 0.47}, "Te4": {"Vzz_1e21_V_per_m2": -17.5, "asymmetry": 0.65}}}, "structure": {"cell": {"a": 7.236, "b": 3.946, "c": 8.849, "beta": 107.95}, "sites": [["K", "1a", 0, 0, 0], ["Sn", "1b", 0.3326, 0.5, 0.4913], ["V", "1a", 0.8366, 0, 0.4915], ["Te", "1a", 0.2161, 0, 0.6908], ["Te", "1a", 0.4568, 0, 0.2943], ["Te", "1b", 0.7452, 0.5, 0.6789], ["Te", "1b", 0.9212, 0.5, 0.301]], "relaxed_in": "r²SCAN+rVV10", "starting_structure": "a calculated one, made by putting other elements into a structure from the Materials Project or the Crystallography Open Database and relaxing it with the learned potential PET-OMat"}, "ground_state": {"method": "r²SCAN+rVV10", "program": "dft", "energy_above_hull_meV_per_atom": 80, "magnetic_order": "antiferromagnetic"}, "notes_on_the_results": {"notes": ["By Löwdin's projections, V's d orbitals hold 3.76 electrons, and dxy + dx²−y² − (dxz + dyz)/2 − dz² is −0.38, with z along the axis of Vzz. These counts move charge from anions to cations, so they compare only between sites with like neighbours, and to about 0.03 electron. A positive imbalance makes Vzz more positive, but uneven p orbitals, which aren't counted, often outweigh it.", "Where the asymmetry is near 1, Vzz's sign and axis say little.", "The remaining notes are on the crystal's structure and ground state.", "Calculated moments can open a gap as narrow as this crystal's in one that is really a metal, as r²SCAN's do in TaSe₂, though a real gap may also be wider."]}, "run_times": {"this_property": ["r²SCAN+rVV10 single point with electric field gradients (14 atoms, 200 k-points, spin-polarised): 2.0 min on 16 vCPUs (Intel Xeon).", "r²SCAN+rVV10 single point (14 atoms, 200 k-points, spin-polarised): 3.7 min on 16 vCPUs (Intel Xeon).", "Together these used 92 vCPU-minutes."]}}